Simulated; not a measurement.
{"formula": "Ni7UO2(BO4)2(BO3)2", "space_group": "Pnnm", "property": "orbital make-up of the electronic states", "method": {"name": "r²SCAN+U (U = 2.4 eV on Ni and 1 eV on uranium), with Löwdin's projections of the states", "program": "dft", "known_error": "We haven't tested it with a U on an f shell, and without a U another choice of orbitals often changes a share by 10 to 60% of itself, and typically moves a centre by 0.1 eV, or by 0.3 for an early metal's d and 0.7 for a metal's p."}, "notes": ["The DFT code projects the states on free atoms' orbitals, made orthogonal by Löwdin's method, and our own script averages over energy, so counts and shares are approximate.", "A shell's centre is the mean energy of the middle 80% of its filled states, over all its element's atoms, and its marks are the means around their 10% and 90% points. Its count includes its share of the bonds, so a formally empty shell has one too.", "What a shell has below the lowest energy that is counted, as in the 2s bands of N, O and F, is left out, so its count can be short.", "Energies are from the valence-band top, and states are counted down to −12 eV. A shell may have gaps between its marks, so its centre is a mean and needn't be a level. Weight in a distant band can pull a mark far out, and the centre too.", "The U lowers the filled states of the shell that it acts on and raises the empty ones, so these figures depend on its size.", "In reality the 5f states of U are much changed by spin–orbit coupling and by correlation, which are left out, so their figures are only a rough guide.", "The shares of the highest filled and the lowest empty state are means over any states that are degenerate with them. Those within 0.3 eV can differ, since a flatter band nearby can outweigh that state.", "The rest of the states lies in shells that aren't named, such as most elements' outer s, or in no orbital, as between the atoms. Most metals' empty p shells aren't projected on, so their neighbours' counts and shares take in part of that weight.", "The d shell of U is wide enough to take in part of the neighbours' states, so its weight in the filled states can be too high.", "The remaining notes are on the crystal's structure and ground state.", "In our tests on oxides of divalent Mn or Ni, the gap in r²SCAN with a U was mostly too narrow, by up to 1.8 eV.", "With spin–orbit coupling a gap in r²SCAN+U is usually too narrow, so it needn't be nearer the real one than the gap without.", "r²SCAN+U can choose the wrong magnetic order, or give one to a crystal that really has none."], "caution": "The crystal's structure or ground state is in some doubt; see the notes after the results.", "values": {"filled_shells": {"Ni 3d": {"electrons_per_atom": 8.2, "centre_eV": -2.74, "lower_mark_eV": -5.5, "upper_mark_eV": -1.0}, "U 6d": {"electrons_per_atom": 1.6, "centre_eV": -4.97, "lower_mark_eV": -7.1, "upper_mark_eV": -2.3}, "U 5f": {"electrons_per_atom": 2.4, "centre_eV": -3.07, "lower_mark_eV": -5.3, "upper_mark_eV": -1.1}, "B 2p": {"electrons_per_atom": 1.0, "centre_eV": -5.63, "lower_mark_eV": -7.0, "upper_mark_eV": -2.7}, "O 2p": {"electrons_per_atom": 5.0, "centre_eV": -3.82, "lower_mark_eV": -6.8, "upper_mark_eV": -1.0}}, "shares_within_0.3_eV_of_the_valence_band_top_percent": {"O 2p": 69, "Ni 3d": 27, "U 5f": 1, "the rest": 2}, "shares_within_0.3_eV_of_the_conduction_band_bottom_percent": {"U 5f": 96, "O 2p": 3, "the rest": 1}, "shares_of_the_highest_filled_state_percent": {"O 2p": 72, "Ni 3d": 25, "B 2p": 1, "the rest": 1}, "shares_of_the_lowest_empty_state_percent": {"U 5f": 98, "O 2p": 1, "the rest": 1}}, "structure": {"cell": {"a": 4.504, "b": 20.228, "c": 5.869}, "sites": [["Ni", "2a", 0, 0, 0], ["Ni", "4g", 0.4995, 0.2364, 0], ["Ni", "8h", 0.0035, 0.8706, 0.2514], ["U", "2c", 0, 0.5, 0], ["B", "4g", 0.0407, 0.3066, 0], ["B", "4g", 0.4312, 0.0879, 0], ["O", "4g", 0.2539, 0.914, 0], ["O", "4g", 0.2522, 0.6749, 0], ["O", "4g", 0.2794, 0.1522, 0], ["O", "4g", 0.29, 0.4308, 0], ["O", "8h", 0.2016, 0.2949, 0.1987], ["O", "8h", 0.2071, 0.5512, 0.2953]], "relaxed_in": "r²SCAN+U (U = 2.4 eV on Ni and 1 eV on uranium)", "starting_structure": "a measured one from the Crystallography Open Database"}, "ground_state": {"method": "r²SCAN+U", "program": "dft", "energy_above_hull_meV_per_atom": 0, "magnetic_order": "antiferromagnetic"}, "notes_on_the_results": {"notes": ["The remaining notes are on the crystal's structure and ground state.", "The ground state's band edges weren't searched for again with spin–orbit coupling, so its gap with that may be too wide."]}, "run_times": {"this_property": ["r²SCAN+U single point with density of states (56 atoms, 90 k-points, 360-point k-mesh for the density of states, spin-polarised): 5.6 min on 16 vCPUs (AMD EPYC)."]}}